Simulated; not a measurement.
{"step": "Si• + H₂O → Si–OH + H", "site": "a dangling bond on Si, backed by three Si (a centre of the Pb family)", "place": "0.7 Å into the Si from interface 2, Si(110) under SiO₂", "stack": "SiO₂ on Si(110)", "series": ["a molecule that passivates one dangling bond and frees an H atom (at H124, a dangling bond on Si, backed by three Si (a centre of the Pb family)) in a stack of SiO₂ on Si(110), by the molecule", "the step X• + H₂O → X–OH + H (X is the site's own atom), at the dangling bonds in a stack of SiO₂ on Si(110)", "X• + H₂O → X–OH + H (X is the site's own atom), at the dangling bond that H124 leaves in a stack of SiO₂ on Si(110), and in stacks of the same bonding, by the channel's share of Ge"], "model": "The clean cell has 231 atoms and is 10.9 × 11.5 Å in the plane. It repeats 19 Å of Si and 12 Å of amorphous SiO₂, with no vacuum. In the plane the Si has r²SCAN's lattice constant (a = 5.444 Å). The film is one small, fully bonded network of about 2.3 g/cm³, which stands in for the glass. The channel's atoms with one, two and three bonds to O number 10, 1 and 0 at interface 1, and 10, 0 and 0 at interface 2. The cell is one of 48 networks that were annealed by switching bonds under a model of springs, with six H atoms on chosen sorts of site. The learned potential PET-MAD relaxed the lowest, and r²SCAN chose among eight for a low energy, a clean gap, a small field in the channel and a usual density. The cell was aged until 47 anneals and pushes with PET-MAD proposed nothing that r²SCAN put 0.01 eV lower. r²SCAN then relaxed its atoms and its period. A real interface has many local structures, and this is only one.", "method": "Plane-wave PAW DFT in our DFT code, with waves that fade out about a cutoff of 510 eV and end at 561, the one k-point (¼, ¼, ¼) and 0.01 eV of Gaussian smearing. A model of springs sketched routes for this step, with its possible partners and the sides from which they meet. PET-MAD and another learned potential followed those, and proposed 8 routes. The meta-GGA r²SCAN took a single point at each one's top, and relaxed the ends of each, with all atoms free in a fixed lattice. It ran a climbing-image nudged elastic band of five inner images on 5 of them, and the one with about the lowest top is given, with a preference for the named bonds and for low ends. That path dipped under an end, so it was run again from the dip. The screened hybrid HSE06 then relaxed that route's ends and band again. The values in the double range-separated hybrid HISS and the long-range corrected hybrid LC-ωPBE are single points on HSE06's structures. The values in r²SCAN+rVV10 and the GGA RPBE are single points on r²SCAN's structures. The periodic images of each stage's fitted dipole are removed by this study's own model of layered dielectrics. Every functional's start, top and end were solved with a search for lower electronic states. This is one step at one site of one model, and another mechanism can be lower. The energies have no vibrations, tunnelling or temperature.", "known_errors": "Against 10 measured activation energies of H₂'s reaction with dangling bonds and of the H's loss, with zero-point terms, HSE06 was 0.35 eV off on average (16% of their size). That missed our marks, but beat predicting no change between like cases. The others' mean misses were: HISS 0.36 eV (17%), r²SCAN 0.39 eV (18%). At the Si and Ge of a channel, its barriers counted from H₂ in the gas were on average 0.33 eV too low (21%), and its energies to free an H atom 0.48 eV too high (18%). Some of the measured barriers count from H₂ dissolved in the oxide, which could move that first error by 0.1 eV (6%) either way. Those are all in Si, SiGe, SiC or SiO₂, and no other material's, passivant's or step's energy was checked. In 162 cases drawn at random, a wider search from another seed found a top over 0.1 eV lower in r²SCAN for 11, by up to 1.05 eV (65% of its barrier). In 124 cases, VASP's r²SCAN barrier on the same structures differed by 0.01 eV on average (0.9%). A site alone was relaxed once from the clean stack's structure, with no search for lower forms. ", "notes": ["In HSE06 and r²SCAN the step between the relaxed ends differs from its name, as Si8–O232 is bonded at both ends.", "In HSE06 and r²SCAN the H that is given off ends bonded to Si19, and not as a free atom.", "In r²SCAN another route's end, with the products placed otherwise, lies 0.13 eV under this one's, so the barrier from there is that much higher.", "In HSE06, HISS, LC-ωPBE, r²SCAN, r²SCAN+rVV10 and RPBE the start has an electron in the stack's own bands, or on atoms further from the site. Its energy then may depend on this thin cell, so no barrier or reaction energy uses it."], "conventions": "The reaction energy is the end's less the start's. Each is this route's own local minimum, with the reactants or the products side by side, and their lowest form can lie well under it. Atoms keep their numbers in the clean stack, but for added ones and the site's own H, which follow those, and z runs across the layers. Each near atom is given in one periodic image, so a bond may cross the cell's edge. An IAO charge is an atom's charge in our DFT code's intrinsic atomic orbitals.", "bonds_in_HSE06": {"broken": ["O232–H234"], "formed": ["Si19–H234"]}, "reverse_barrier_eV": {"HSE06": 0.56, "HISS": 0.63, "LC-ωPBE": 0.57, "r²SCAN": 0.59, "r²SCAN+rVV10": 0.57, "RPBE": 0.51}, "eV over the neutral dangling bond alone and H₂O in the gas": {"top": {"HSE06": 1.33, "HISS": 1.38, "LC-ωPBE": 1.4, "r²SCAN": 1.06, "r²SCAN+rVV10": 0.85, "RPBE": 1.72}, "end": {"HSE06": 0.76, "HISS": 0.75, "LC-ωPBE": 0.83, "r²SCAN": 0.47, "r²SCAN+rVV10": 0.28, "RPBE": 1.21}}, "paths": {"HSE06": {"distance_along_it_angstrom": [0.0, 0.53, 1.14, 1.3, 1.76, 2.63, 2.71], "uncorrected_energy_eV": [0.0, 0.14, 0.48, 0.62, 1.51, 0.95, 0.94], "lengths_angstrom": {"Si8–O232": [1.77, 1.8, 1.82, 1.81, 1.7, 1.63, 1.63], "Si19–H234": [3.37, 3.18, 2.76, 2.6, 2.19, 1.59, 1.59], "O232–H234": [1.01, 0.98, 0.97, 0.97, 1.41, 2.26, 2.26]}}, "r²SCAN": {"distance_along_it_angstrom": [0.0, 0.4, 0.84, 1.34, 1.79, 2.27, 2.7], "uncorrected_energy_eV": [0.0, 0.07, 0.26, 0.6, 1.39, 0.96, 0.8], "lengths_angstrom": {"Si8–O232": [1.77, 1.79, 1.82, 1.82, 1.71, 1.64, 1.64], "Si19–H234": [3.37, 3.26, 3.01, 2.57, 2.12, 1.7, 1.59], "O232–H234": [1.02, 0.99, 0.98, 0.98, 1.39, 1.94, 2.28]}}}, "hydrogen's_vibrations_in_r²SCAN": {"moving_atoms_with_all_others_held": ["H234"], "harmonic_modes_per_cm": {"start": [930, 1336, 2592], "top": ["1064i", 586, 719], "end": [410, 510, 1572]}, "zero_point_energy_to_add_eV": {"barrier": {"H": -0.22, "D": -0.156}, "reverse_barrier": {"H": -0.074, "D": -0.052}, "reaction_energy": {"H": -0.147, "D": -0.104}}}, "rates": {"about": "Estimates as (kT/h) exp(−barrier/kT), with any zero-point term above, and with no entropy or tunnelling. They are for atoms that already lie as at that end, so the supply of a reactant isn't in them. A barrier under 0.15 eV has none, nor has a path with no top between its ends, or an end that is held or that lies over a dip. The isotope ratio is from the harmonic partition functions of the modes above. An error of 0.1 eV is a factor of 18 at 125 °C, and of 6 at 400 °C.", "reverse at 125 °C": {"log10_per_second": {"HSE06": 6.8, "HISS": 5.9, "LC-ωPBE": 6.6, "r²SCAN": 6.4, "r²SCAN+rVV10": 6.6, "RPBE": 7.4}, "spread_in_decades": 1.5, "rate_over_that_with_D_for_every_moving_H": 2.1}, "reverse at 400 °C": {"log10_per_second": {"HSE06": 9.5, "HISS": 9.0, "LC-ωPBE": 9.4, "r²SCAN": 9.3, "r²SCAN+rVV10": 9.4, "RPBE": 9.9}, "spread_in_decades": 0.9, "rate_over_that_with_D_for_every_moving_H": 1.7}}, "electrons_in_HSE06": {"gap of Si, eV": 1.13, "start": {"iao_charges": {"O232": -0.66, "H233": 0.41, "H234": 0.4, "Si8": 0.34}, "hirshfeld_spins": {"Si39": 0.02, "Si38": 0.02, "Si44": 0.02, "Si45": 0.02}}, "top": {"iao_charges": {"O232": -0.73, "H233": 0.4, "H234": 0.11, "Si8": 0.4}, "hirshfeld_spins": {"H234": 0.26, "O232": 0.13, "Si19": 0.08, "Si8": 0.07}, "localised orbitals over the valence edge of Si": [{"eV": 0.51, "spin": "up", "filling": 1.0, "largest_shares": {"H234": 0.3, "O232": 0.1, "Si35": 0.07, "Si8": 0.05}}]}, "end": {"iao_charges": {"O232": -0.82, "H233": 0.39, "H234": -0.03, "Si8": 0.52}, "hirshfeld_spins": {"H234": 0.17, "Si35": 0.16, "Si8": 0.13, "Si19": 0.13}, "localised orbitals over the valence edge of Si": [{"eV": 0.11, "spin": "up", "filling": 1.0, "largest_shares": {"Si35": 0.16, "H234": 0.16, "Si19": 0.1, "Si8": 0.1}}, {"eV": 1.14, "spin": "down", "filling": 0.0, "largest_shares": {"H234": 0.16, "Si35": 0.13, "Si8": 0.09, "Si19": 0.08}}]}}, "ends_in_HSE06": {"start": [{"atom": "O232", "bonds_angstrom": {"H233": 0.995, "H234": 1.013, "Si8": 1.771}, "bond_angles_degrees": [111.7, 119.7, 124.8]}, {"atom": "H233", "bonds_angstrom": {"O232": 0.995}}, {"atom": "H234", "bonds_angstrom": {"O232": 1.013}}, {"atom": "Si8", "bonds_angstrom": {"O232": 1.771, "Si4": 2.34, "Si19": 2.35, "Si9": 2.352}, "bond_angles_degrees": [100.5, 107.4, 107.6, 110.1, 111.0, 119.1]}], "end": [{"atom": "O232", "bonds_angstrom": {"H233": 0.964, "Si8": 1.632}, "bond_angles_degrees": [122.4]}, {"atom": "H233", "bonds_angstrom": {"O232": 0.964}}, {"atom": "H234", "bonds_angstrom": {"Si19": 1.59}}, {"atom": "Si8", "bonds_angstrom": {"O232": 1.632, "Si4": 2.323, "Si9": 2.354}, "bond_angles_degrees": [95.8, 113.9, 118.4]}]}, "near_atoms_in_HSE06_angstrom": {"start": {"H234": [-0.21, 0.56, -1.12], "O232": [-1.07, 0.02, -1.17], "H233": [-1.05, -0.64, -1.91], "Si8": [-2.12, -0.08, 0.25], "Si19": [-0.74, -0.07, 2.15], "O200": [0.92, -1.86, -0.99], "O219": [0.83, 1.65, -1.06], "Si6": [1.88, 1.82, 0.29], "Si12": [1.96, -1.93, 0.31], "Si15": [0.6, 1.86, 2.21], "Si20": [0.64, -1.97, 2.21], "Si144": [0.17, -2.86, -2.0], "Si135": [0.19, 2.9, -1.93], "O169": [-0.73, -1.84, -2.96], "Si4": [-3.27, 1.95, 0.09], "O196": [-0.82, 2.32, -3.05], "Si9": [-3.33, -2.09, 0.1], "O173": [-0.63, 3.83, -0.92], "O174": [-0.88, -3.81, -1.23], "O192": [-3.49, -0.19, -2.7], "O216": [-3.91, 2.08, -1.44], "O208": [0.74, -0.55, -4.63], "Si147": [-0.53, -1.51, -4.57], "O184": [-4.14, -2.29, -1.33], "Si152": [-4.04, 1.33, -2.86], "Si146": [-4.27, -1.61, -2.79], "O215": [-1.71, -0.73, -5.34]}, "top, those over 0.1 Å from the start": {"H234": [0.0, 0.0, 0.0], "O232": [-1.0, 0.1, -0.99], "H233": [-0.94, -0.49, -1.76], "O219": [1.09, 1.8, -1.18]}, "end, those over 0.1 Å from the start": {"H234": [-0.04, -0.09, 0.57], "O232": [-1.29, 0.27, -1.28], "H233": [-1.08, -0.43, -1.91], "Si8": [-2.11, -0.03, 0.1], "Si19": [-0.66, -0.05, 2.03], "O219": [1.03, 1.75, -1.12], "O196": [-0.75, 2.33, -3.13]}}, "other_routes_in_r²SCAN": ["Its top lies 0.08 eV over the given one's, and in it Si8–O232 doesn't change as named.", "Its top lies 0.10 eV over the given one's, and in it Si8–O232 doesn't change as named.", "Its top lies 0.00 eV over the given one's, and in it Si8–O232 doesn't change as named.", "Its top lies 0.00 eV over the given one's, and in it Si8–O232 doesn't change as named."], "run_times": ["r²SCAN relaxation in our DFT code (231 atoms): 48 s on 16 vCPUs (AMD EPYC).", "r²SCAN single point with a search for lower states in our DFT code, 2 runs (230 to 231 atoms): 91 to 198 s each on 16 vCPUs (AMD EPYC, Intel Xeon).", "sketches of the reaction's routes from a model of springs: 3 s on 2 vCPUs (Intel Xeon).", "searches for saddles and their ends with a learned potential, and not DFT (233 atoms): 62 s on one shared H100.", "r²SCAN single point in our DFT code, 8 runs (233 atoms): 55 to 188 s each on 16 vCPUs (AMD EPYC, Intel Xeon).", "r²SCAN relaxation of a reaction's end in our DFT code, 17 runs (230 to 233 atoms): 111 to 709 s each on 16 vCPUs (AMD EPYC, AMD EPYC 9755, Intel Xeon, Intel Xeon 6975P-C).", "search of the reaction's routes with the learned potential PET-MAD (233 atoms): 915 s on 16 vCPUs (AMD EPYC).", "r²SCAN elastic band in our DFT code, 5 runs (233 atoms): 3,445 to 6,093 s each on 16 vCPUs (AMD EPYC 9755, Intel Xeon).", "r²SCAN relaxation of a reaction's end in our DFT code, 2 runs (233 atoms): 10 to 13 s each on one H100.", "r²SCAN elastic band in our DFT code (233 atoms): 65 s on one H100.", "r²SCAN single point with a search for lower states in our DFT code, 3 runs (233 atoms): 12 s each on one H100.", "HSE06 relaxation in our DFT code (231 atoms): 241 s on 16 vCPUs (AMD EPYC).", "HSE06 single point with a search for lower states in our DFT code, 4 runs (231 to 233 atoms): 32 to 36 s each on one H100.", "HSE06 relaxation of a reaction's end in our DFT code, 2 runs (233 atoms): 17 to 21 s each on one H100.", "HSE06 elastic band in our DFT code (233 atoms): 191 s on one H100.", "HSE06 relaxation of a reaction's end in our DFT code (230 atoms): 16 s on one H200.", "HSE06 single point with a search for lower states in our DFT code (230 atoms): 26 s on one H200.", "HISS single point with a search for lower states in our DFT code, 4 runs (231 to 233 atoms): 44 to 59 s each on one H100.", "HISS single point with a search for lower states in our DFT code (230 atoms): 41 s on one H200.", "RPBE single point with a search for lower states in our DFT code, 3 runs (233 atoms): 11 s each on one H100.", "RPBE single point with a search for lower states in our DFT code, 2 runs (230 to 231 atoms): 56 to 92 s each on 16 vCPUs (AMD EPYC).", "r²SCAN+rVV10 single point with a search for lower states in our DFT code, 3 runs (233 atoms): 12 s each on one H100.", "r²SCAN+rVV10 single point with a search for lower states in our DFT code, 2 runs (230 to 231 atoms): 77 to 188 s each on 16 vCPUs (AMD EPYC, Intel Xeon).", "LC-ωPBE single point with a search for lower states in our DFT code, 4 runs (231 to 233 atoms): 69 to 101 s each on one H100.", "LC-ωPBE single point with a search for lower states in our DFT code (230 atoms): 63 s on one H200.", "r²SCAN displacements of hydrogen in our DFT code, 3 runs (233 atoms): 297 to 347 s each on 16 vCPUs (AMD EPYC, Intel Xeon)."]}